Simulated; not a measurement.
{"formula": "LiCrP2O7", "space_group": "P2_1", "property": "refractive index and optical absorption", "method": {"name": "r²SCAN+U by independent particles, moved to HSE06's gap, without excitons, local fields, phonons or spin–orbit coupling", "program": "dft", "known_error": "We have no test on magnets, and in our tests on 54 other crystals with direct gaps over 1.2 eV, it missed the refractive index measured below the gap by 3% on average."}, "notes": ["In a magnet one shift for all transitions is crude, and those within an ion's own shell, which colour many such crystals, are missing.", "The onsets share the error of HSE06's gap. In our tests on 44 magnetic insulators of 3d metals, HSE06 missed the measured gap, mostly an edge of absorption, by 0.7 eV on average, and was usually too wide.", "Coordinates of k are in the reciprocal axes of the conventional cell.", "The remaining notes are on the crystal's structure and ground state.", "In our tests on oxides, the gap in r²SCAN with a U missed measured ones by 0.5 eV on average, and was about as often too wide as too narrow.", "r²SCAN+U can choose the wrong magnetic order, or give one to a crystal that really has none."], "caution": "The crystal's structure or ground state is in some doubt; see the notes after the results.", "structure": {"cell": {"a": 4.791, "b": 8.01, "c": 6.94, "beta": 108.9}, "sites": [["Li", "2a", 0.1782, 0, 0.1754], ["Cr", "2a", 0.2161, 0.3645, 0.2287], ["P", "2a", 0.2082, 0.0812, 0.5852], ["P", "2a", 0.4021, 0.6847, 0.0219], ["O", "2a", 0.0629, 0.5431, 0.3573], ["O", "2a", 0.1313, 0.1712, 0.3819], ["O", "2a", 0.1854, 0.8291, 0.9776], ["O", "2a", 0.2492, 0.5165, 0.0111], ["O", "2a", 0.3944, 0.9273, 0.5864], ["O", "2a", 0.3952, 0.183, 0.1067], ["O", "2a", 0.4022, 0.2159, 0.7463]], "relaxed_in": "r²SCAN+U (U = 1 eV on Cr)", "starting_structure": "a measured one from the Crystallography Open Database"}, "values": {"refractive_index_at_long_wavelengths": 1.67, "electronic_permittivity": 2.78, "refractive_index_at_589_nm": 1.68, "refractive_index_at_589_nm_by_polarisation": {"at 41° from c": 1.66, "along b": 1.69, "at 22° from a": 1.7}, "birefringence_at_long_wavelengths": 0.031, "birefringence_at_589_nm": 0.035, "abbe_number": 52, "onset_of_direct_absorption_at_1_per_μm_eV": 4.89, "onset_above_band_gap_eV": 0.22, "onset_of_direct_absorption_at_10_per_μm_eV": 6.09, "direct_absorption_at_589_nm_per_μm": 0, "efficiency_of_an_ideal_solar_cell_0.5_μm_thick_by_direct_absorption_percent": 0.0}, "ground_state": {"method": "r²SCAN+U", "program": "dft", "energy_above_hull_meV_per_atom": 0, "magnetic_order": "ferromagnetic", "kind_of_order_is_decided_in_this_method": false}, "notes_on_the_results": {"notes": ["Every transition is moved up by 1.56 eV, which makes the least direct gap 4.80 eV, as in HSE06. The band gap in HSE06 is 4.67 eV, and without phonons nothing is absorbed between the two.", "The transition across r²SCAN+U's least direct gap, at a point near k = (0.38, 0, 0.25), is weak: its Kane energy 2|p|²/m is 0.03 eV, as a mean over polarisations. No transition at that point up to 3.0 eV higher has a mean Kane energy of 1 eV.", "Some polarisation reaches 1 per μm at 4.84 eV, and at 5.31 eV all of them do, a spread of 0.47 eV. The first polarisation lies at 30° from a and the last at 43° from c, 84° apart.", "Up to 12 eV, the mean ε₂, smoothed, has a peak of 2.1 at 7.5 eV.", "The remaining notes are on the crystal's structure and ground state.", "The magnetic order is undecided, since the lowest states are too close to rank with confidence.", "The gap depends on the order: in r²SCAN+U and on the same k-points, another state, with opposed spins and no net moment, has a gap that is 0.31 eV wider."]}, "run_times": {"this_property": ["HSE06 single point with band energies (22 atoms, 24 k-points, bands at 6 k-points, spin-polarised): 78 s on 16 vCPUs (AMD EPYC).", "r²SCAN+U single point with independent-particle optics, 2 runs (22 atoms, 144 k-points, spin-polarised): 63 s (1 k-point for the optics, 43 empty bands) and 11 min (69 empty bands) on 16 vCPUs (AMD EPYC).", "Together these used 3.5 vCPU-hours."]}}